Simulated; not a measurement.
{"formula": "NiPtSbO6", "space_group": "P4_2nm", "property": "magnetic moments under pressure", "method": {"name": "r²SCAN+U (U = 2.4 eV on Ni), from cells of slightly less and more volume with the shape and atoms relaxed, at 0 K", "program": "dft", "known_error": "In our tests of r²SCAN on three strongly magnetic metals, the net moment's fall with pressure was within 12% of the measured one in two of them, but three times too small in YFe₂, and in 29 crystals whose d ln m/d ln V was 1 or more, another meta-GGA found no magnetic order in half, and typically differed by a factor of two in the rest."}, "notes": ["The values leave out spin–orbit coupling.", "The remaining notes are on the crystal's structure and ground state.", "r²SCAN+U can choose the wrong magnetic order, or give one to a crystal that really has none."], "caution": "The crystal's structure or ground state is in some doubt; see the notes after the results.", "structure": {"cell": {"a": 4.59, "c": 9.316}, "sites": [["Ni", "2a", 0, 0, 0], ["Pt", "2a", 0, 0, 0.3346], ["Sb", "2a", 0, 0, 0.6686], ["O", "4c", 0.1913, 0.1913, 0.5005], ["O", "4c", 0.1936, 0.1936, 0.1694], ["O", "4c", 0.198, 0.198, 0.8333]], "relaxed_in": "r²SCAN+U (U = 2.4 eV on Ni)", "starting_structure": "a calculated one from the Alexandria database"}, "values": {"log_moment_slope_with_log_volume": 0.0, "hydrostatic_bulk_modulus_GPa": 208}, "ground_state": {"method": "r²SCAN+U", "program": "dft", "energy_above_hull_meV_per_atom": 30, "magnetic_order": "ferromagnetic"}, "notes_on_the_results": {"notes": ["With 2% less and more volume (steps of 0.02 in ln V), and the shape and atoms relaxed, in the same magnetic order, the pressure changes by +4.37 and −3.96 GPa, which is a bulk modulus of 208 GPa. Each 1% of volume changes a by 0.40% and c by 0.20%.", "The integral of the spin density's size, which is 0.34 μB per atom, changes by −0.01% when squeezed and by 0.00% when stretched, so d ln m/d ln V is 0.00. The net moment doesn't change.", "The remaining notes are on the crystal's structure and ground state.", "The crystal comes out as a metal with its U, which suits insulators: a U favours moments, and an order of charges or orbitals that would open a gap can be missed."]}, "run_times": {"this_property": ["r²SCAN+U relaxation in a fixed cell, 5 runs (18 atoms, 486 k-points, spin-polarised): from 20 s (1 step) to 99 s (5 steps) on 16 vCPUs, summing to 4.0 min."]}}